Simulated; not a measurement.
{"formula": "BaMnO3", "space_group": "P6_3/mmc", "property": "relaxed structure and ground state", "method": {"name": "vdW-DF3-opt2", "program": "VASP 6.6.1", "in_general": "The crystal is relaxed with density functional theory in VASP, a plane-wave PAW code, using vdW-DF3-opt2, a nonlocal van der Waals functional, with spin. DFT starts from a learned potential's guess (PET-MAD or PET-OMat) where that lies near the starting structure, and from the starting structure too where the guess goes far. A few collinear magnetic orders are tried wherever a moment survives, and the relaxation keeps the starting symmetry unless such an order lowers it. All this is at 0 K, for perfectly ordered crystals, without zero-point energy, spin–orbit coupling or a Hubbard U. VASP gives the energies, forces and stresses, and our own optimiser moves the atoms and the cell, with the stress corrected for the finite cutoff.", "caveats": ["This functional's exchange is a GGA's, which makes a magnetic insulator's gap far too narrow, or closes it. In our test rev-vdW-DF2 gave NiCl₂ 1.0 eV, where HSE06 gave 4.2."]}, "notes": ["This functional's exchange is a GGA's, which makes a magnetic insulator's gap far too narrow, or closes it. In our test rev-vdW-DF2 gave NiCl₂ 1.0 eV, where HSE06 gave 4.2."], "structure": {"cell": {"a": 5.676, "c": 4.762}, "sites": [["Ba", "2c", "1/3", "2/3", 0.25], ["Mn", "2a", 0, 0, 0], ["O", "6h", 0.8495, 0.699, 0.25]], "relaxed_in": "vdW-DF3-opt2", "starting_structure": "a calculated one from the Materials Project", "before_relaxation": {"space_group": "P6_3mc", "cell": {"a": 5.721, "c": 4.882}, "sites": [["Ba", "2b", "1/3", "2/3", 0], ["Mn", "2a", 0, 0, 0.2344], ["O", "6c", 0.1477, 0.8523, 0.4842]]}}, "values": {"volume_Å3_per_atom": 13.28, "density_g_per_cm3": 6.01, "formation_energy_eV_per_atom": -2.549, "band_gap_eV": 1.71, "least_direct_gap_eV": 1.9, "magnetic_order": "antiferromagnetic", "net_spin_moment_μB_per_formula_unit": 0.0, "largest_atomic_spin_moment_μB": 2.15}, "measured": ["Measured at an unlisted temperature: a = 5.699 Å and c = 4.815 Å (Cussen and Battle, Chemistry of Materials 12, 831, 2000; COD 4002228). The relaxed volume is 1.9% smaller. In the measured cell, the relaxed fractional coordinates put every atom within 0.01 Å of its measured place."], "notes_on_the_results": {"notes": ["Relaxed BaMnO₃: space group P6_3/mmc, 10 atoms in the primitive cell, 13.28 Å³ per atom, 6.01 g/cm³", "The crystal began in space group P6_3mc with 10 atoms in the primitive cell, and ended within 0.03 Å of this higher symmetry.", "Neighbours: Ba has 12 O (6 at 2.84 and 6 at 2.98 Å) [BaO₁₂ anticuboctahedron]. Mn has 6 O at 1.90 Å and 2 Mn at 2.38 Å [MnO₆ octahedron, angles 85 to 95°]. O has 2 Mn at 1.90 Å (78° apart) and 4 Ba (2 at 2.84 and 2 at 2.98 Å). The shortest Ba–Mn distance is 3.49 Å.", "DFT ends in this structure both from the starting structure and from a learned potential's guess.", "Formation energy: −2.549 eV per atom, from bcc Ba (space group Im-3m), antiferromagnetic fcc Mn (space group Fm-3m, not its usual form) and O₂ molecules.", "Magnetism: antiferromagnetic, with no net moment. Spins are opposed in all of the Mn–Mn pairs at 2.38 Å. The spins form alternating (102) layers, 2.1 Å apart. The moments within atomic spheres, whose radii are about 0.4 of each atom's shortest bond and so grow with it, are Mn ±2.15 μB.", "This is the lowest state found from 12 collinear starts. On the structure relaxed from parallel spins, rougher runs with fewer k-points give the states these energies in meV per Mn, by the share of Mn–Mn pairs that are opposed: this order (all at 2.43 Å and 2/3 at 5.67 Å), −250; all at 2.43 Å and none at 5.67 Å, −247; half at 2.43 Å and 2/3 at 5.67 Å, −137; half at 2.43 Å and none at 5.67 Å, −134; parallel, 0. With each relaxed and with the full k-points, this state lies 274 meV per Mn below parallel spins. The list leaves out further states, from −4.7 up. In the list, the state at 0 is a metal.", "Band gap (vdW-DF3-opt2): 1.71 eV, indirect. The least direct gap is 1.90 eV. That is in the zone of the magnetic cell, which is twice as large as the crystal's primitive cell and folds its bands."]}, "run_times": {"this_calculation": ["The learned potential PET-OMat, first guess at the structure, which DFT may not use (10 atoms): 10 s on 4 vCPUs (Intel Xeon).", "VASP, vdW-DF3-opt2 single point, 10 runs (10 atoms, light settings): from 33 s (150 k-points) to 1.7 min (6×6×6 k-mesh, spin-polarised) on 16 vCPUs, summing to 11 min.", "VASP, vdW-DF3-opt2 single point, 7 runs (20 atoms, spin-polarised, light settings): from 81 s (75 k-points) to 3.6 min (108 k-points) on 32 vCPUs, summing to 18 min.", "The learned potential PET-OMat, finite-difference Hessian to precondition DFT's relaxation, 8 runs: from 7 s (10 atoms) to 10 s (20 atoms) on 4 vCPUs (Intel Xeon), summing to 68 s.", "VASP, vdW-DF3-opt2 relaxation, 5 runs (10 atoms, spin-polarised): from 2.9 min (4×4×4 k-mesh, 3 steps) to 7.8 min (392 k-points, 3 steps) on 16 vCPUs (AMD EPYC), summing to 25 min.", "VASP, vdW-DF3-opt2 relaxation, 3 runs (20 atoms, spin-polarised): from 6.0 min (24 k-points, 5 steps) to 7.7 min (80 k-points, 3 steps) on 32 vCPUs, summing to 21 min.", "VASP, vdW-DF3-opt2 single point with band energies (20 atoms, 80 k-points, bands at 102 k-points, spin-polarised): 15 min on 32 vCPUs (AMD EPYC).", "Together these used 38 vCPU-hours."]}}